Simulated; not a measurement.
{"formula": "ZrSiS", "space_group": "P4/nmm", "property": "relaxed structure and ground state", "method": {"name": "PBE0", "program": "dft", "in_general": "The crystal is relaxed with density functional theory in a plane-wave PAW code, using PBE0, a hybrid functional with a quarter of exact exchange, with spin. DFT starts from a learned potential's guess (PET-MAD or PET-OMat) where that lies near the starting structure, and from the starting structure too where the guess goes far. A few collinear magnetic orders are tried wherever a moment survives, and the relaxation keeps the starting symmetry unless such an order lowers it. All this is at 0 K, for perfectly ordered crystals, without zero-point energy, spin–orbit coupling, a Hubbard U or long-range dispersion forces. Here r²SCAN relaxes each crystal first and searches its magnetic orders. PBE0 then relaxes it again on a coarser k-mesh, and its energy is corrected to the usual mesh by the change that r²SCAN shows between the two. In HSE06, where we tested it, that leaves an error of about 2 meV per atom in an insulator, and up to 20 in a metal. Where both functionals give a crystal no moments and a gap of over 0.15 eV, and r²SCAN shows that the coarser mesh displaces its structure, that is corrected in the same way."}, "structure": {"origin_choice": 2, "cell": {"a": 3.544, "c": 8.033}, "sites": [["Zr", "2c", 0.25, 0.25, 0.2701], ["Si", "2a", 0.75, 0.25, 0], ["S", "2c", 0.25, 0.25, 0.6215]], "relaxed_in": "PBE0", "starting_structure": "a measured one from the Crystallography Open Database", "before_relaxation": {"space_group": "P4/nmm", "origin_choice": 2, "cell": {"a": 3.55, "c": 8.07}, "sites": [["Zr", "2c", 0.25, 0.25, 0.271], ["Si", "2a", 0.75, 0.25, 0], ["S", "2c", 0.25, 0.25, 0.622]]}}, "values": {"volume_Å3_per_atom": 16.81, "density_g_per_cm3": 4.98, "formation_energy_eV_per_atom": -1.357, "band_gap_eV": 0.0, "magnetic_order": "none"}, "measured": ["Measured at an unlisted temperature: a = 3.550 Å and c = 8.070 Å (Onken et al., Zeitschrift für anorganische und allgemeine Chemie 333, 267, 1964; COD 1538429). The relaxed volume is 0.8% smaller. In the measured cell, the relaxed fractional coordinates put every atom within 0.01 Å of its measured place."], "notes_on_the_results": {"notes": ["Relaxed ZrSiS: space group P4/nmm, 6 atoms in the primitive cell, 16.81 Å³ per atom, 4.98 g/cm³", "Neighbours: Zr has 5 S (4 at 2.65 and 1 at 2.82 Å), 4 Si at 2.80 Å and 4 Zr at 3.54 Å. Si has 4 Si at 2.51 Å and 4 Zr at 2.80 Å. S has 5 Zr (4 at 2.65 and 1 at 2.82 Å) [SZr₅ square pyramid].", "Formation energy: −1.357 eV per atom, from hcp Zr (space group P6_3/mmc), Si (space group Fd-3m) and orthorhombic S₈ (space group Fddd).", "Magnetism: no moments. No lower state with moments came from a search in r²SCAN.", "PBE0 began from r²SCAN's result, and ran on a coarser k-mesh. r²SCAN makes this crystal a metal, unlike PBE0, so it can't correct the energy for that mesh, which may leave it off by up to about 20 meV per atom.", "r²SCAN had relaxed the crystal to 17.10 Å³ per atom.", "Band gap (PBE0): none, as the valence and conduction bands overlap, by at least 0.35 eV."]}, "run_times": {"this_calculation": ["r²SCAN single point, 7 runs (6 atoms): from 2 s (294 k-points, light settings) to 18 s (800 k-points) on 4 vCPUs (Intel Xeon), summing to 61 s.", "r²SCAN relaxation (6 atoms, 384 k-points, 6 steps): 32 s on 4 vCPUs (Intel Xeon).", "PBE0 relaxation (6 atoms, 147 k-points, 6 steps): 47 s on 16 vCPUs (AMD EPYC).", "r²SCAN single point with band energies, 3 runs (6 atoms, 432 k-points): from 7 s (bands at 26 k-points) to 17 s (bands at 214 k-points) on 4 vCPUs (Intel Xeon), summing to 32 s.", "r²SCAN single point with band energies (6 atoms, 432 k-points, bands at 621 k-points): 5 s on 16 vCPUs (AMD EPYC).", "PBE0 single point (6 atoms, 144 k-points): 35 s on 16 vCPUs (AMD EPYC).", "Together these used 32 vCPU-minutes."]}}